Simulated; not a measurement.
{"material": "MnPt₃ on c-BN(001)", "family": "contacts to nitride semiconductors", "design": {"semiconductor": "c-BN", "face": "(001)", "contact": "MnPt3"}, "name": "MnPt₃ on c-BN(001)", "semiconductor": "c-BN", "semiconductor_face": "(001)", "contact": "MnPt3", "contact_structure": "relaxed from COD 1523341", "contact_space_group": "Pm-3m", "spin": "parallel moments", "terminating_element": null, "segregated_element": null, "method": "Periodic cells of alternating semiconductor and contact, each with two interfaces and its own orientation of the contact, which takes the strain. The learned potential PET-MAD chose each cell's endings and arrangement. Our DFT code then relaxed all but the semiconductor's middle in r²SCAN (PAW, 480 eV). A barrier joins r²SCAN's Fermi level to the bulk's HSE06 band edges through the electrostatic potential in that middle, with spin–orbit coupling in the valence edge. It and the interface energy are means of the cell's two interfaces. The interface energy is against the bulk semiconductor and the strained contact, whose strain energy is the learned potential's, at the chemical potentials given, which are in the middle of any range that is left free, and against the pure element for any added atoms. That with no reservoir has each cell at the potentials that favour it least, of those that the two crystals allow. A relaxation has settled once its forces are under 0.12 eV/Å and the next step promises under 0.03 eV, or once they are under 0.35 eV/Å and two steps have gained under 0.03 eV.", "check_against_measurements": {"summary": "This method failed its comparison with measurements on such contacts. Against published electron barriers of 13 contacts on GaN and AlN, it was 1.16 eV off (root mean square), though studies of n-type and p-type layers differ by more than that among themselves. Within one study, the difference between two contacts was 1.00 eV off, which is worse than the 0.42 eV of predicting none. AlGaN₂, BN, most compounds and interface energies are unchecked. That comparison came before the search was made to favour stoichiometric faces, and a rerun of most of its cases was still worse than predicting none. The calculated gaps of GaN and AlN are 3.15 and 5.61 eV, against a measured 3.43 (Liu et al., MRS Proceedings) and 6.02 (Physical Review B 82, 075208, 2010). So these values are this method's, and aren't known to be a real contact's.", "properties": {}}, "notes": ["with one cell, the barrier is that of the arrangement found, and another search could give a different one", "manganese's chemical potential is against its body-centred cubic crystal with parallel spins, and not the real α-Mn", "every interface is clean and at 0 K; the search lets the outer 3 to 4 Å of each crystal mix, which for a reactive metal can take up most or all of the contact, as that may be only 11 Å thick", "the search is short and can miss the lowest arrangement, and the barriers have no image lowering or band bending", "the k-mesh is shifted to leave out the zone's centre, so states at a band's very edge aren't sampled; a negative barrier means that the Fermi level lies in the band, and its size is rough", "VASP supplied the band edges' small steps from the k-mesh to the true extrema, and the spin–orbit shift", "in choosing the cells, any more or less N than a stoichiometric face has was priced at whichever end of the semiconductor's range of chemical potentials favours it least", "the learned potential has no spin; in r²SCAN the moments were set parallel and no other order was tried, though the real crystal may be antiferromagnetic or nonmagnetic"], "caution": "Some of these results are doubtful; see the notes after them.", "electron_barrier_eV": 3.03, "hole_barrier_eV": 2.75, "hse06_band_gap_eV": 5.78, "interface_energy_J_per_m2": 4.98, "interface_energy_with_no_reservoir_J_per_m2": 5.87, "values_are": "means over the cells", "cells_without_a_result": 0, "barrier_standard_error_eV": 0.27, "barrier_standard_error_is": "from the 0.27 eV by which such a contact's cells usually scatter", "chemical_potentials_against_the_elements_eV": {"B": -1.32, "N": -1.32, "Mn": -1.16, "Pt": -0.39}, "cells": [{"contact_face": "(100)", "contact_strains_percent": [3.4, 3.4], "area_angstrom2": 32.6, "formula": "B53Mn10N52Pt24", "electron_barrier_eV": 3.03, "hole_barrier_eV": 2.75, "interface_energy_J_per_m2": 4.98, "rough_electron_barriers_at_the_semiconductors_upper_and_lower_faces_from_the_field_in_its_middle_eV": [3.13, 2.92], "k_mesh": [6, 6, 1], "largest_force_eV_per_angstrom": 0.537, "relaxation_settled": false, "thickest_mixed_layer_angstrom": 0.0, "contact_atoms": 34, "contact_atoms_over_3.6_angstrom_from_the_semiconductors": 24, "structure_from_the_learned_potential": {"lattice_angstrom": [[2.555, 5.11, 0.0], [-5.11, 2.555, 0.0], [0.29, -1.412, 34.728]], "species": ["Pt", "Pt", "Pt", "Pt", "Mn", "Mn", "Mn", "Pt", "Pt", "N", "N", "B", "B", "B", "B", "B", "N", "N", "N", "N", "N", "B", "B", "B", "B", "B", "N", "N", "N", "N", "N", "B", "B", "B", "B", "B", "N", "N", "N", "N", "N", "B", "B", "B", "B", "B", "N", "N", "N", "N", "N", "B", "B", "B", "B", "B", "N", "N", "N", "N", "N", "B", "B", "B", "B", "B", "N", "N", "N", "N", "N", "B", "B", "B", "B", "B", "N", "N", "N", "N", "N", "B", "B", "B", "B", "B", "N", "N", "N", "N", "N", "B", "B", "B", "B", "B", "N", "N", "N", "N", "N", "B", "B", "B", "B", "B", "N", "N", "N", "N", "N", "B", "B", "B", "Pt", "Pt", "Pt", "Pt", "Mn", "Pt", "Mn", "Pt", "Mn", "Pt", "Pt", "Pt", "Pt", "Pt", "Pt", "Mn", "Mn", "Pt", "Pt", "Pt", "Pt", "Pt", "Pt", "Mn", "Mn"], "cartesian_positions_angstrom": [[-3.203, 6.362, -13.166], [-1.748, 2.411, -13.146], [-4.416, 3.758, -13.102], [-0.541, 5.18, -12.841], [-2.468, 4.202, -11.596], [-1.052, 0.81, -11.238], [-2.674, 1.933, -10.793], [0.01, 3.446, -10.736], [-2.429, 6.4, -10.633], [-2.61, 3.634, -9.854], [-0.01, 1.413, -9.836], [-1.373, 3.787, -9.028], [-3.856, 3.814, -9.022], [1.308, 3.809, -9.016], [-1.231, 1.302, -8.982], [-1.217, 6.404, -8.963], [-1.265, 5.096, -8.158], [1.259, 5.09, -8.15], [-3.82, 5.11, -8.116], [-1.286, 2.556, -8.085], [-3.848, 2.545, -8.077], [-0.002, 5.097, -7.216], [0.002, 2.559, -7.194], [-2.557, 5.109, -7.203], [-2.56, 7.652, -7.194], [-2.561, 2.557, -7.178], [-0.004, 3.83, -6.307], [-0.007, 6.378, -6.318], [-0.004, 1.272, -6.315], [-2.562, 6.379, -6.307], [-2.557, 3.836, -6.305], [1.272, 3.826, -5.402], [-1.275, 6.379, -5.404], [-1.286, 1.269, -5.412], [-1.28, 3.829, -5.399], [-3.837, 3.83, -5.403], [1.28, 5.103, -4.51], [-3.827, 2.551, -4.512], [-1.279, 5.103, -4.505], [-1.278, 2.546, -4.512], [1.274, 2.55, -4.51], [0.002, 5.11, -3.603], [-2.552, 2.556, -3.604], [-2.557, 5.108, -3.603], [0.004, -0.0, -3.607], [-0.0, 2.557, -3.604], [0.0, 6.387, -2.71], [-2.555, 3.832, -2.71], [-2.555, 6.387, -2.71], [0.0, 1.278, -2.71], [0.0, 3.832, -2.71], [1.278, 3.832, -1.807], [-1.278, 1.278, -1.807], [-1.278, 3.832, -1.807], [-1.278, 6.387, -1.807], [-3.832, 3.832, -1.807], [1.278, 5.11, -0.903], [-1.278, 2.555, -0.903], [-1.278, 5.11, -0.903], [-3.832, 2.555, -0.903], [-3.832, 5.11, -0.903], [-2.555, 5.11, 0.0], [0.0, 0.0, 0.0], [0.0, 2.555, 0.0], [0.0, 5.11, 0.0], [-2.555, 2.555, 0.0], [-2.555, 6.387, 0.903], [0.0, 1.278, 0.903], [0.0, 3.832, 0.903], [0.0, 6.387, 0.903], [-2.555, 3.832, 0.903], [-1.278, 3.832, 1.807], [-1.278, 6.387, 1.807], [-3.832, 3.832, 1.807], [1.278, 3.832, 1.807], [-1.278, 1.278, 1.807], [-1.278, 5.11, 2.71], [-3.832, 2.555, 2.71], [-3.832, 5.11, 2.71], [1.278, 5.11, 2.71], [-1.278, 2.555, 2.71], [-0.001, 2.558, 3.61], [0.001, 5.108, 3.605], [-2.555, 2.559, 3.609], [-2.553, 5.109, 3.605], [0.001, 0.004, 3.608], [-2.555, 3.838, 4.505], [-2.561, 6.385, 4.507], [-0.001, 3.835, 4.509], [-2.559, 1.275, 4.509], [-0.007, 1.279, 4.513], [-1.276, 3.837, 5.401], [-3.834, 3.843, 5.401], [-1.28, 6.386, 5.403], [1.275, 3.841, 5.408], [-1.285, 1.275, 5.413], [-3.841, 2.558, 6.304], [-3.831, 5.126, 6.314], [-1.263, 5.1, 6.312], [-1.284, 2.561, 6.315], [1.279, 5.106, 6.338], [-2.573, 2.587, 7.173], [-2.53, 5.107, 7.193], [-0.001, 2.581, 7.213], [2.549, 5.118, 7.213], [0.008, 5.08, 7.254], [-2.434, 6.373, 8.064], [-2.662, 3.838, 8.068], [0.013, 3.806, 8.114], [-0.027, 1.306, 8.136], [0.018, 6.383, 8.148], [-1.258, 6.554, 8.88], [-1.273, 1.442, 8.976], [-3.851, 3.938, 8.991], [-1.369, 3.552, 9.637], [1.437, 3.54, 9.725], [-3.923, 2.464, 10.626], [-1.363, 1.056, 11.02], [-2.865, 4.516, 11.696], [0.01, 3.141, 11.895], [2.038, 4.308, 12.43], [-0.862, 5.648, 12.628], [-2.351, 2.976, 12.715], [-2.934, 4.98, 14.347], [-1.475, 1.004, 14.443], [-0.333, 3.63, 14.49], [-4.166, 2.418, 14.416], [-0.965, 5.605, 16.234], [0.401, 1.719, 16.253], [-2.222, 2.999, 16.131], [1.63, 4.222, 16.271], [-2.815, 4.885, 18.061], [-1.577, 1.112, 18.015], [-0.333, 3.654, 17.972], [-4.1, 2.372, 18.101], [-0.883, 5.497, 19.849], [0.302, 1.842, 19.801], [-2.081, 3.004, 19.965], [1.537, 4.221, 19.784]]}, "structure_relaxed_in_r2scan": {"lattice_angstrom": [[2.555, 5.11, 0.0], [-5.11, 2.555, 0.0], [-0.165, -1.542, 35.474]], "species": ["Pt", "Pt", "Pt", "Pt", "Mn", "Mn", "Mn", "Pt", "Pt", "N", "N", "B", "B", "B", "B", "B", "N", "N", "N", "N", "N", "B", "B", "B", "B", "B", "N", "N", "N", "N", "N", "B", "B", "B", "B", "B", "N", "N", "N", "N", "N", "B", "B", "B", "B", "B", "N", "N", "N", "N", "N", "B", "B", "B", "B", "B", "N", "N", "N", "N", "N", "B", "B", "B", "B", "B", "N", "N", "N", "N", "N", "B", "B", "B", "B", "B", "N", "N", "N", "N", "N", "B", "B", "B", "B", "B", "N", "N", "N", "N", "N", "B", "B", "B", "B", "B", "N", "N", "N", "N", "N", "B", "B", "B", "B", "B", "N", "N", "N", "N", "N", "B", "B", "B", "Pt", "Pt", "Pt", "Pt", "Mn", "Pt", "Mn", "Pt", "Mn", "Pt", "Pt", "Pt", "Pt", "Pt", "Pt", "Mn", "Mn", "Pt", "Pt", "Pt", "Pt", "Pt", "Pt", "Mn", "Mn"], "cartesian_positions_angstrom": [[-2.506, 6.448, -13.354], [-1.218, 2.64, -13.263], [-3.761, 3.891, -13.465], [0.046, 5.191, -12.986], [-2.087, 4.434, -11.71], [-0.348, 0.817, -11.749], [-2.631, 1.895, -10.932], [0.043, 3.417, -10.785], [-2.489, 6.454, -10.566], [-2.601, 3.691, -9.916], [-0.067, 1.421, -9.882], [-1.372, 3.789, -9.068], [-3.856, 3.84, -9.078], [1.257, 3.83, -9.002], [-1.24, 1.308, -8.967], [-1.214, 6.41, -8.968], [-1.259, 5.104, -8.168], [1.26, 5.113, -8.13], [-3.823, 5.121, -8.125], [-1.281, 2.561, -8.093], [-3.835, 2.564, -8.103], [-0.011, 5.102, -7.225], [0.007, 2.574, -7.212], [-2.555, 5.121, -7.23], [-2.545, 7.664, -7.21], [-2.555, 2.578, -7.205], [0.007, 3.841, -6.306], [-0.0, 6.391, -6.328], [0.002, 1.29, -6.32], [-2.552, 6.39, -6.314], [-2.549, 3.85, -6.316], [1.282, 3.837, -5.407], [-1.269, 6.391, -5.417], [-1.278, 1.276, -5.422], [-1.276, 3.837, -5.411], [-3.828, 3.842, -5.417], [1.284, 5.118, -4.509], [-3.828, 2.563, -4.518], [-1.277, 5.116, -4.514], [-1.279, 2.552, -4.517], [1.273, 2.558, -4.509], [0.001, 5.11, -3.611], [-2.554, 2.555, -3.612], [-2.554, 5.11, -3.611], [0.007, 0.0, -3.61], [-0.004, 2.555, -3.61], [0.0, 6.387, -2.71], [-2.555, 3.832, -2.71], [-2.555, 6.387, -2.71], [0.0, 1.278, -2.71], [0.0, 3.832, -2.71], [1.278, 3.832, -1.807], [-1.278, 1.278, -1.807], [-1.278, 3.832, -1.807], [-1.278, 6.387, -1.807], [-3.832, 3.832, -1.807], [1.278, 5.11, -0.903], [-1.278, 2.555, -0.903], [-1.278, 5.11, -0.903], [-3.832, 2.555, -0.903], [-3.832, 5.11, -0.903], [-2.555, 5.11, 0.0], [0.0, 0.0, 0.0], [0.0, 2.555, 0.0], [0.0, 5.11, 0.0], [-2.555, 2.555, 0.0], [-2.555, 6.387, 0.903], [0.0, 1.278, 0.903], [0.0, 3.832, 0.903], [0.0, 6.387, 0.903], [-2.555, 3.832, 0.903], [-1.278, 3.832, 1.807], [-1.278, 6.387, 1.807], [-3.832, 3.832, 1.807], [1.278, 3.832, 1.807], [-1.278, 1.278, 1.807], [-1.278, 5.11, 2.71], [-3.832, 2.555, 2.71], [-3.832, 5.11, 2.71], [1.278, 5.11, 2.71], [-1.278, 2.555, 2.71], [0.0, 2.549, 3.612], [0.0, 5.105, 3.611], [-2.554, 2.554, 3.613], [-2.556, 5.107, 3.612], [-0.0, 0.006, 3.612], [-2.547, 3.831, 4.514], [-2.554, 6.389, 4.506], [0.009, 3.827, 4.51], [-2.556, 1.272, 4.512], [-0.003, 1.277, 4.523], [-1.265, 3.819, 5.415], [-3.829, 3.83, 5.41], [-1.279, 6.38, 5.411], [1.285, 3.823, 5.421], [-1.284, 1.278, 5.424], [-3.829, 2.55, 6.309], [-3.809, 5.105, 6.316], [-1.265, 5.094, 6.307], [-1.276, 2.551, 6.332], [1.281, 5.103, 6.33], [-2.565, 2.569, 7.208], [-2.521, 5.108, 7.224], [0.014, 2.575, 7.224], [2.556, 5.116, 7.221], [0.005, 5.079, 7.248], [-2.41, 6.385, 8.088], [-2.672, 3.833, 8.084], [0.006, 3.818, 8.102], [-0.028, 1.296, 8.139], [0.029, 6.371, 8.146], [-1.229, 6.514, 8.944], [-1.271, 1.392, 9.023], [-3.862, 3.931, 9.01], [-1.347, 3.57, 9.623], [1.4, 3.65, 9.651], [-3.88, 2.477, 10.675], [-1.418, 1.042, 11.04], [-2.765, 4.822, 11.54], [0.001, 3.347, 11.86], [1.991, 4.602, 13.025], [-0.756, 5.646, 12.972], [-2.09, 2.783, 13.177], [-2.748, 4.882, 14.617], [-1.337, 1.064, 14.917], [-0.061, 3.601, 14.694], [-3.948, 2.354, 14.897], [-0.781, 5.483, 16.618], [0.567, 1.751, 16.63], [-2.004, 3.029, 16.635], [1.808, 4.216, 16.671], [-2.65, 4.893, 18.484], [-1.376, 1.057, 18.459], [-0.105, 3.616, 18.47], [-3.931, 2.324, 18.487], [-0.687, 5.452, 20.345], [0.518, 1.755, 20.308], [-1.963, 2.977, 20.281], [1.761, 4.261, 20.29]]}}], "notes_on_the_results": {"notes": ["the relaxation of cell 1 stopped before it had settled, so those values aren't a fully relaxed interface's", "the search could add or remove atoms at the chemical potentials given, as if from a reservoir, and the interface energy includes what that gained; had the two crystals been their only source, with pure elements left over, the same cells would give 5.87 J/m², or less if those elements reacted in turn"]}, "run_times": ["structure search with the learned potential PET-MAD (139 atoms): 720 s on 16 vCPUs (Intel Xeon).", "r²SCAN relaxation in our DFT code (139 atoms): 2,013 s on 16 vCPUs (Intel Xeon).", "r²SCAN single point in our DFT code (139 atoms): 3,186 s on 16 vCPUs (Intel Xeon)."]}